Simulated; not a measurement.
{"formula": "Sc6FeIn2", "space_group": "P-62m", "property": "optical response and colour of a metal", "method": {"name": "r²SCAN", "program": "dft", "known_error": "In our tests on 21 metals, its reflectance near 633 nm missed the measured one by 4 percentage points in the median, but by 19 to 28 in copper, TiN and AuAl₂, and in an earlier test by 38 in VN."}, "notes": ["The spectrum is that of independent particles, without local fields or spin–orbit coupling. The free electrons' damping isn't calculated, but taken as 0.1 eV. The transitions between bands are smeared by 0.1 eV, and their lifetimes, which would smooth peaks and dips, are left out.", "A reflectance is a flat surface's at normal incidence, and the colour is that of its mirror reflection in daylight. They and ε are means over polarisations. The film is free-standing and has that mean ε, and the sunlight is AM1.5G. The sphere is far smaller than the wavelength, and a value for a range is a mean over photon energy. The dip is the lowest clear local minimum from 390 to 750 nm, and its place is only rough.", "These are the figures of the magnetic order that is given, and can change much with that order. The plasma energy and colour can be far off if the moments are false.", "The lowest plasmon is taken as the first energy at which ε₁ rises through zero with an ε₂ under 2, or under 5 if that zero is sharp. The strongest peak of energy loss can lie far higher. Over 8 eV ε₁ often grazes zero, so the plasmon can be many eV wide, and another zero could have counted. Its energy hasn't been tested against measurement.", "The remaining notes are on the crystal's structure and ground state.", "r²SCAN puts the magnetic metals Cr, Fe and Co too low in energy beside many of their compounds, so one that has been made can seem unstable, most of all where that element is among its competing phases.", "r²SCAN can give a metal moments that are too large, or that the real one lacks, and can choose the wrong order."], "structure": {"cell": {"a": 8.062, "c": 3.591}, "sites": [["Sc", "3f", 0.3904, 0, 0], ["Sc", "3g", 0.7616, 0, 0.5], ["Fe", "1a", 0, 0, 0], ["In", "2d", "1/3", "2/3", 0.5]], "relaxed_in": "r²SCAN", "starting_structure": "a calculated one from the Alexandria database"}, "values": {"unscreened_plasma_energy_of_free_electrons_eV": 2.51, "least_unscreened_plasma_energy_over_polarisations_eV": 1.35, "polarisation_of_plasmon_and_onset": "along c", "lowest_plasmon_eV": 13.14, "interband_onset_eV": null, "reflectance_percent": {"450 nm": 45, "550 nm": 41, "633 nm": 46, "650 nm": 46}, "permittivity_at_633_nm": {"ε1": 0.75, "ε2": 13}, "dip_in_reflectance": {"wavelength_nm": 540, "reflectance_percent": 41}, "interband_ε2": {"0.5 eV": 42, "0.75 eV": 46, "1 eV": 35, "1.25 eV": 19, "1.5 eV": 19, "2 eV": 13, "3 eV": 11, "5 eV": 5.5}, "colour_CIELAB": {"L*": 71, "a*": 3, "b*": -2, "C*": 4}, "sunlight_absorbed_by_an_opaque_piece_percent": 48, "daylight_through_a_10_nm_film_percent": 35, "width_of_hyperbolic_range_eV": 0.0, "absorption_of_a_small_sphere_in_water_um2_per_um3": {"400 to 700 nm": 19, "700 to 1350 nm": 7.4}, "mean_interband_ε2_from_800_to_2500_nm": 32}, "ground_state": {"method": "r²SCAN", "program": "dft", "energy_above_hull_meV_per_atom": 60, "magnetic_order": "ferrimagnetic"}, "notes_on_the_results": {"notes": ["The free electrons' plasma energy is 2.51 eV (1.4 across c and 3.9 along c). The plasmon is given for light polarised along c, where the crystal conducts best. That polarisation's ε₁ first rises through zero at 1.80 eV, but with an ε₂ of 13 that is too damped to count as a plasmon. The lowest zero that is sharp, or has little loss, is the plasmon at 13.14 eV.", "Up to 8 eV, the mean ε₂ of the transitions between bands has a local peak of 7.3 at 5.7 eV. For light polarised along c, the ε₂ of the transitions between bands is already over 1 at 0.3 eV, the lowest energy that is looked at, so no onset is given. A clear window, in which it stays under 1 just above the plasmon, is looked for only where the plasmon lies under 5 eV.", "Between 0.5 and 5 eV, a small sphere of it in water absorbs with its most prominent peak at 4.67 eV, where its cross-section for each volume is 74 μm² per μm³ and ε is −1.2 + 5.3i. The sphere's plasmon needs ε₁ near −3.5 and a small ε₂.", "From 4.93 eV to 5.68 eV, ε₁ is negative for one polarisation and positive for another, and that is the widest of several such stretches. But to count as hyperbolic it has to be larger in size than ε₂ in both, and no such range is 0.05 eV wide. Within that stretch it comes nearest at 5.37 eV, where ε is 1.4 + 6.6i across c and −1.4 + 6.4i along c."]}, "run_times": {"this_property": ["r²SCAN single point with independent-particle optics (9 atoms, 504 k-points, 149 bands, k·p interpolation between the k-points, spin-polarised): 3.6 min on 4 vCPUs (AMD EPYC)."]}}